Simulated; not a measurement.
{"formula": "MgHgSe2", "space_group": "Cm", "property": "spin–orbit splittings at the band edges", "method": {"name": "r²SCAN with spin–orbit coupling", "program": "dft", "known_error": "In our tests on 11 semiconductors with no atom heavier than tellurium, r²SCAN's split-off energies were typically 5% under the measured ones (in Carrier and Wei, arXiv:cond-mat/0403409), while its gaps are usually too narrow, and its spin splittings have had only one test against measurement (Sakano et al., arXiv:1205.3005)."}, "notes": ["The bands, and so the gap, were made self-consistent with spin–orbit coupling, with no atom moved.", "The remaining notes are on the crystal's structure and ground state.", "Without spin–orbit coupling, a narrow gap in r²SCAN+rVV10 of a compound of Sb, Te, Hg or Tl can be too wide as well as too narrow."], "values": {"r²SCAN_gap_without_the_coupling_eV": 1.07, "r²SCAN_gap_with_the_coupling_eV": 1.0, "valence_top_at": "Γ", "conduction_bottom_at": "Γ", "valence_split_off_energy_eV": 0.29, "valence_spin_splitting_meV": 7, "valence_spin_splitting_coefficient_α_eV_Å": 0.33, "conduction_spin_splitting_meV": 0, "conduction_spin_splitting_coefficient_α_eV_Å": 0.07}, "structure": {"cell": {"a": 14.17, "b": 4.289, "c": 7.339, "beta": 100.29}, "sites": [["Mg", "2a", 0, 0, 0], ["Mg", "2a", 0.2525, 0, 0.7483], ["Hg", "2a", 0.5027, 0, 0.5032], ["Hg", "2a", 0.75, 0, 0.2372], ["Se", "2a", 0.0693, 0, 0.7], ["Se", "2a", 0.3118, 0, 0.4379], ["Se", "2a", 0.5585, 0, 0.1754], ["Se", "2a", 0.8164, 0, 0.9197]], "relaxed_in": "r²SCAN+rVV10", "starting_structure": "a calculated one from the Alexandria database"}, "ground_state": {"method": "r²SCAN+rVV10", "program": "dft", "energy_above_hull_meV_per_atom": 35, "magnetic_order": "none"}, "notes_on_the_results": {"notes": ["Without the coupling, the valence edge at Γ has three levels within 159 meV. With it, the second pair of levels there lies 97 meV lower than the first, and the third 356 meV lower. That fits one threefold level which the crystal field has split, with a split-off energy of 288 meV, though the levels' orbitals weren't examined.", "Without the coupling, the conduction edge isn't a threefold level that lies clear of the other bands, so it gets no split-off energy.", "Spins at the valence edge: the band's two branches lie 6.8 meV apart. The edge lies 0.010 Å⁻¹ from Γ, where time reversal makes them meet, and under 1 meV higher than the band there. Near Γ they part by 2αk, with a linear coefficient α of 0.33 eV Å along [0 1 0], 0.13 roughly along [1 0 −2], and next to nothing at right angles to both. The spins keep mostly to one axis, roughly along [1 0 3]. Their component along it makes up 91% of their squared length, with each direction of k weighted by its splitting squared. But the spin–orbit field that splits the branches keeps less to one axis than the spins do, since they follow it more fully along some axes than along others. The field's share, which is the largest α² over the sum of α² along α's three principal axes, is 86%, and counts as the overall share. Rashba's pattern makes up 66% of the spins' squared length, with the same weights.", "Spins at the conduction edge: the band's two branches lie within 1 meV of each other. Near Γ they part by 2αk, with a linear coefficient α of 0.07 eV Å across [1 0 2] and next to nothing along it. The spins turn the opposite way to k as k goes round the point, in Dresselhaus's pattern. Their component along any one axis makes up at most 53% of their squared length, with each direction of k weighted by its splitting squared. Rashba's pattern makes up 3% of the spins' squared length, with the same weights."]}, "run_times": {"this_property": ["r²SCAN single point, 2 runs (8 atoms): 17 s (48 k-points) and 36 s (200 k-points) on 4 vCPUs (AMD EPYC).", "r²SCAN single point with band energies, 2 runs (8 atoms, 48 k-points): 14 s (bands at 5 k-points) and 41 s (bands at 97 k-points) on 4 vCPUs (AMD EPYC).", "r²SCAN+SOC single point with band energies (8 atoms, 48 k-points, with a search for the band edges over many further k-points): 36 s on 16 vCPUs (AMD EPYC).", "Together these used 17 vCPU-minutes."]}}